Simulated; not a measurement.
{"formula": "ScAu4", "space_group": "I4/m", "property": "plasma frequency and Fermi velocity", "method": {"name": "r²SCAN", "program": "The DFT code and BoltzTraP2 26.3.1", "known_error": "In our tests on 28 metals, its plasma frequencies missed the measured ones by 13% in the median and were mostly too high, most of all in the magnets Fe and FeSn, at 1.7 and 2.6 times the measured."}, "notes": ["BoltzTraP2 interpolated the bands from 914 irreducible k-points. The sums over the Fermi surface are at 300 K, without spin–orbit coupling. The plasma frequency is Drude's, unscreened. All electrons are taken to have one mean free path λ, which isn't calculated. Correlations that make electrons heavier are left out."], "values": {"plasma_frequency_eV": 4.7, "rms_fermi_velocity_1e5_m_per_s": 7.19, "resistivity_times_mean_free_path_1e-16_ohm_m2": 16.9, "lowest_plasma_frequency_eV": 4.59, "highest_plasma_frequency_eV": 4.75, "resistivity_times_mean_free_path_along_best_axis_1e-16_ohm_m2": 16.9, "resistivity_times_mean_free_path_along_worst_axis_1e-16_ohm_m2": 16.9}, "structure": {"cell": {"a": 6.61, "c": 4.053}, "sites": [["Sc", "2a", 0, 0, 0], ["Au", "8h", 0.2031, 0.3977, 0]], "relaxed_in": "r²SCAN", "starting_structure": "a calculated one from the Materials Project"}, "ground_state": {"method": "r²SCAN", "program": "dft", "energy_above_hull_meV_per_atom": 0, "magnetic_order": "none"}, "notes_on_the_results": {"notes": ["The plasma frequency is 4.75 eV in the ab plane and 4.59 along c, with a root mean square of 4.70.", "The resistivity times λ is 16.9 × 10⁻¹⁶ Ω m² in the ab plane and 16.9 along c, with a harmonic mean of 16.9."]}, "run_times": {"this_property": ["r²SCAN single point with band energies, 4 runs (5 atoms, 500 k-points): from 10 s (bands at 125 k-points) to 16 s (bands at 352 k-points) on 4 vCPUs (AMD EPYC), summing to 48 s.", "r²SCAN single point with band energies (5 atoms, 500 k-points, bands at 914 k-points): 8 s on 16 vCPUs (AMD EPYC).", "BoltzTraP2, band interpolation and Boltzmann transport, 3 runs (5 atoms, 4 bands): from 13 s (914 irreducible k-points) to 15 s (125 irreducible k-points) on 4 vCPUs (Intel Xeon), summing to 42 s.", "Together these used 8.1 vCPU-minutes."]}}